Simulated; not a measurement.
{"formula": "LiInZrBr6", "space_group": "P-31c", "property": "refractive index and optical absorption", "method": {"name": "r²SCAN+rVV10 by independent particles, moved to HSE06's gap, without excitons, local fields, phonons or spin–orbit coupling", "program": "dft", "known_error": "In our tests on 54 crystals with direct gaps over 1.2 eV, it missed the refractive index measured below the gap by 3% on average, while Abbe numbers were about a quarter too high, and absorption near the edge was often only half the measured."}, "notes": ["The onsets share the error of HSE06's gap. In our tests on 31 oxides and halides of Zn, Cd, Ga, In, Ge, Sn or Sb, HSE06's gap was nearly always narrower than the measured one, by 0.55 eV on average.", "The remaining notes are on the crystal's structure and ground state.", "The gap of a halide in r²SCAN+rVV10 is typically 25 to 35% too narrow, by our tests."], "structure": {"cell": {"a": 6.94, "c": 13.577}, "sites": [["Li", "2c", "1/3", "2/3", 0.25], ["In", "2b", 0, 0, 0], ["Zr", "2d", "2/3", "1/3", 0.25], ["Br", "12i", 0.0082, 0.3777, 0.6368]], "relaxed_in": "r²SCAN+rVV10", "starting_structure": "a calculated one from the Alexandria database"}, "values": {"refractive_index_at_long_wavelengths": 2.14, "electronic_permittivity": 4.6, "refractive_index_at_589_nm": 2.39, "refractive_index_at_589_nm_by_polarisation": {"across c": 2.36, "along c": 2.47}, "birefringence_at_long_wavelengths": 0.051, "birefringence_at_589_nm": 0.11, "abbe_number": null, "onset_of_direct_absorption_at_1_per_μm_eV": 2.48, "onset_above_band_gap_eV": 0.36, "onset_of_direct_absorption_at_10_per_μm_eV": 2.61, "direct_absorption_at_589_nm_per_μm": 0, "efficiency_of_an_ideal_solar_cell_0.5_μm_thick_by_direct_absorption_percent": 11.3}, "ground_state": {"method": "r²SCAN+rVV10", "program": "dft", "energy_above_hull_meV_per_atom": 36, "magnetic_order": "none"}, "notes_on_the_results": {"notes": ["Every transition is moved up by 0.56 eV, which makes the least direct gap 2.33 eV, as in HSE06. The band gap in HSE06 is 2.12 eV, and without phonons nothing is absorbed between the two.", "The transition across r²SCAN+rVV10's least direct gap, at Γ, is weak: its Kane energy 2|p|²/m is 0.29 eV, as a mean over polarisations (0.44 across c and 0.00 along c). That is summed over the 3 transitions within about 0.03 eV of the lowest. The first transition at that point whose mean Kane energy is 1 eV or more lies 1.78 eV higher.", "Some polarisation reaches 1 per μm at 2.43 eV, and at 2.51 eV all of them do, a spread of 0.08 eV. By axis, it is first reached at 2.43 eV across c and 2.51 eV along c.", "Up to 9 eV, the mean ε₂, smoothed by 0.1 eV, has peaks of 5.0 at 2.8 eV, 5.9 at 4.6 eV, 4.2 at 6.2 eV and 4.3 at 7.2 eV.", "The mean index rises by 0.6345 from 656 to 486 nm, for an Abbe number of 2.2, which doesn't count, since the crystal absorbs at or near those wavelengths.", "Sunlight (AM1.5G) offers 12.1 mA/cm² above the band gap of 2.12 eV, of which a film 500 nm thick on a mirror, with no reflection at its front, absorbs 6.8 by direct transitions. With only the radiative loss of a perfect absorber with that gap, a film's efficiency would be 11.3%."]}, "run_times": {"this_property": ["HSE06 single point with band energies (18 atoms, 32 k-points, bands at 1 k-point): 33 s on 32 vCPUs (Intel Xeon).", "r²SCAN+rVV10 single point with independent-particle optics (18 atoms, 32 k-points, 179 bands, k·p interpolation between the k-points): 1.9 min on 4 vCPUs (Intel Xeon).", "r²SCAN+rVV10 single point with independent-particle optics (18 atoms, 32 k-points, 1 k-point for the optics, 45 empty bands): 51 s on 4 vCPUs (Intel Xeon).", "Together these used 29 vCPU-minutes."]}}